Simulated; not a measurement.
{"formula": "Pd6Au5Sb", "space_group": "Immm", "property": "optical response and colour of a metal", "method": {"name": "r²SCAN", "program": "dft", "known_error": "In our tests on 21 metals, its reflectance near 633 nm missed the measured one by 4 percentage points in the median, but by 19 to 28 in copper, TiN and AuAl₂, and in an earlier test by 38 in VN."}, "notes": ["The spectrum is that of independent particles, without local fields or spin–orbit coupling. The free electrons' damping isn't calculated, but taken as 0.1 eV. The transitions between bands are smeared by 0.1 eV, and their lifetimes, which would smooth peaks and dips, are left out.", "A reflectance is a flat surface's at normal incidence, and the colour is that of its mirror reflection in daylight. They and ε are means over polarisations. The film is free-standing and has that mean ε, and the sunlight is AM1.5G. The sphere is far smaller than the wavelength, and a value for a range is a mean over photon energy.", "r²SCAN puts the filled d bands of Au too high, so any transitions from them begin too low, in a true metal by some tenths of an eV.", "The lowest plasmon is taken as the first energy at which ε₁ rises through zero with an ε₂ under 2, or under 5 if that zero is sharp."], "values": {"unscreened_plasma_energy_of_free_electrons_eV": 5.05, "least_unscreened_plasma_energy_over_polarisations_eV": 4.69, "polarisation_of_plasmon_and_onset": "along b", "lowest_plasmon_eV": null, "interband_onset_eV": null, "reflectance_percent": {"450 nm": 51, "550 nm": 58, "633 nm": 63, "650 nm": 64}, "permittivity_at_633_nm": {"ε1": -8.5, "ε2": 17}, "interband_ε2": {"0.5 eV": 72, "0.75 eV": 42, "1 eV": 36, "1.25 eV": 30, "1.5 eV": 27, "2 eV": 16, "3 eV": 9.8, "5 eV": 6.0}, "plasmonic_quality_−ε1/ε2_at_633_nm": 0.51, "colour_CIELAB": {"L*": 81, "a*": 1, "b*": 7, "C*": 7}, "sunlight_absorbed_by_an_opaque_piece_percent": 35, "daylight_through_a_10_nm_film_percent": 29, "width_of_hyperbolic_range_eV": 0.0, "absorption_of_a_small_sphere_in_water_um2_per_um3": {"400 to 700 nm": 21, "700 to 1350 nm": 4.5}, "mean_interband_ε2_from_800_to_2500_nm": 39}, "structure": {"cell": {"a": 4.301, "b": 7.267, "c": 12.67}, "sites": [["Pd", "4g", 0, 0.2728, 0], ["Pd", "8l", 0, 0.2372, 0.3401], ["Au", "2b", 0, 0.5, 0.5], ["Au", "4i", 0, 0, 0.16], ["Au", "4j", 0.5, 0, 0.3149], ["Sb", "2c", 0.5, 0.5, 0]], "relaxed_in": "r²SCAN", "starting_structure": "a calculated one from the Alexandria database"}, "ground_state": {"method": "r²SCAN", "program": "dft", "energy_above_hull_meV_per_atom": 0, "magnetic_order": "none"}, "notes_on_the_results": {"notes": ["The free electrons' plasma energy is 5.05 eV (4.8 along a, 5.6 along b and 4.7 along c). The plasmon is given for light polarised along b, where the crystal conducts best. That polarisation's ε₁ first rises through zero at 5.09 eV, but with an ε₂ of 5.5 that is too damped to count as a plasmon. That polarisation has no plasmon up to 24 eV.", "For light polarised along b, the ε₂ of the transitions between bands is already over 1 at 0.3 eV, the lowest energy that is looked at, so no onset is given.", "The absorption of a small sphere of it in water has no strong, clear peak between 0.5 and 5 eV, but rises to 67 μm² per μm³ by 5 eV. The sphere's plasmon needs ε₁ near −3.5 and a small ε₂.", "From 5.57 eV to 6.66 eV, ε₁ is negative for one polarisation and positive for another, and that is the widest of several such stretches. But to count as hyperbolic it has to be larger in size than ε₂ in both, and no such range is 0.05 eV wide. Within that stretch it comes nearest at 6.32 eV, where ε is −0.27 + 5.4i along a, 0.35 + 5.5i along b and −0.35 + 5.4i along c."]}, "run_times": {"this_property": ["r²SCAN single point with independent-particle optics (12 atoms, 300 k-points, 150-point k-mesh for the optics, 201 bands, k·p interpolation between the k-points): 3.5 min on 4 vCPUs (AMD EPYC)."]}}